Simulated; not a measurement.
{"formula": "C15H16O2S2", "space_group": "P-1", "property": "relaxed structure and formation energy", "method": {"name": "r²SCAN+rVV10", "program": "dft", "known_error": "On molecular and organic crystals with hydrogen in our tests, none with a Hubbard U, it put 14 formation energies 0.1 eV per atom below their measured enthalpies, and made volumes 5% too small, on average. Its competing phases and elements may have used any of our builds. Put on one zero, their energies agreed within 0.13 meV per atom in nine of ten, but about one magnetic run in fifty ended in another state."}, "notes": ["The hull is built from a list of measured and predicted phases of these elements, in the same method. Most of those were relaxed by a learned potential and then loosely by DFT, which in a few left the potential's cell as it was.", "The formation energy leaves out zero-point energy, which matters with so much hydrogen.", "The cohesive energy is relative to free atoms, and not to free molecules.", "An organic compound can lie far above the hull and still keep, since its bonds change only over high barriers.", "The groups are judged by their atoms' distances, and leave out bonds to metals.", "A label such as C1 counts that element's sites, in the structure's order.", "The formation energy is relative to graphite, H₂ molecules, O₂ molecules and orthorhombic S₈.", "Our list of phases has no other structure of this formula, so none was compared.", "In a crystal of molecules, the gap in r²SCAN+rVV10 was typically 35 to 45% narrower than by G₀W₀ in our tests."], "structure": {"cell": {"a": 7.431, "b": 9.65, "c": 10.456, "alpha": 72.91, "beta": 70.11, "gamma": 74.57}, "sites": [["C", "2i", -0.012, 0.326, 0.0911], ["C", "2i", 0.247, 0.0804, 0.4115], ["C", "2i", 0.2438, 0.3979, 0.4702], ["C", "2i", 0.2455, 0.4893, 0.5474], ["C", "2i", 0.2418, 0.649, 0.5162], ["C", "2i", 0.249, 0.2505, 0.5595], ["C", "2i", 0.2521, 0.1093, 0.5434], ["C", "2i", 0.2528, 0.1272, 0.9466], ["C", "2i", 0.2526, 0.2688, 0.687], ["C", "2i", 0.2542, 0.8848, 0.1399], ["C", "2i", 0.2554, 0.153, 0.8031], ["C", "2i", 0.2589, -0.0089, 0.6575], ["C", "2i", 0.2577, 0.9791, 1.0003], ["C", "2i", 0.2597, 0.0157, 0.7815], ["C", "2i", 0.4851, 0.409, 0.2037], ["H", "2i", 0.0319, 0.585, 0.8581], ["H", "2i", 0.0701, 0.6317, 0.9986], ["H", "2i", 0.0866, 0.761, 0.8357], ["H", "2i", 0.0971, 0.0932, 0.4091], ["H", "2i", 0.1221, 0.8369, 0.1863], ["H", "2i", 0.1158, 0.7008, 0.5889], ["H", "2i", 0.2317, 0.6981, 0.4103], ["H", "2i", 0.2654, 0.881, 0.6477], ["H", "2i", 0.259, 0.9505, 0.2069], ["H", "2i", 0.3189, 0.9672, 0.4047], ["H", "2i", 0.3171, 0.1546, 0.3178], ["H", "2i", 0.3781, 0.7929, 0.1348], ["H", "2i", 0.3735, 0.6705, 0.5258], ["H", "2i", 0.427, 0.521, 0.7893], ["H", "2i", 0.4907, 0.423, 0.0953], ["H", "2i", 0.4611, 0.7069, 0.7567], ["O", "2i", 0.2511, 0.4126, 0.6798], ["O", "2i", 0.263, 0.9099, 0.9016], ["S", "2i", 0.2314, 0.4593, 0.2978], ["S", "2i", 0.2474, 0.2552, 0.037]], "relaxed_in": "r²SCAN+rVV10", "before_relaxation": {"source": "a measured one from the Crystallography Open Database", "space_group": "P-1", "cell": {"a": 7.751, "b": 9.889, "c": 10.647, "alpha": 72.28, "beta": 71.44, "gamma": 74.55}, "sites": [["C", "2i", 0.0023, 0.3153, 0.0837], ["C", "2i", 0.2454, 0.0918, 0.4074], ["C", "2i", 0.2452, 0.4, 0.4657], ["C", "2i", 0.2462, 0.4885, 0.5406], ["C", "2i", 0.2455, 0.6454, 0.5088], ["C", "2i", 0.2492, 0.2548, 0.5548], ["C", "2i", 0.25, 0.1169, 0.5392], ["C", "2i", 0.2522, 0.129, 0.9373], ["C", "2i", 0.2519, 0.2714, 0.6799], ["C", "2i", 0.2521, 0.8915, 0.1292], ["C", "2i", 0.2544, 0.1565, 0.7942], ["C", "2i", 0.2555, 0.0013, 0.6521], ["C", "2i", 0.2558, 0.9859, 0.9906], ["C", "2i", 0.2581, 0.0243, 0.7735], ["C", "2i", 0.471, 0.4196, 0.2052], ["H", "2i", 0.0205, 0.6159, 0.8632], ["H", "2i", 0.0476, 0.6398, 0.9941], ["H", "2i", 0.056, 0.7653, 0.8615], ["H", "2i", 0.1302, 0.1427, 0.3861], ["H", "2i", 0.1402, 0.8528, 0.1653], ["H", "2i", 0.1535, 0.6867, 0.5787], ["H", "2i", 0.2174, 0.6916, 0.4224], ["H", "2i", 0.2574, 0.9089, 0.6464], ["H", "2i", 0.2566, 0.9469, 0.1878], ["H", "2i", 0.2566, 0.9902, 0.4173], ["H", "2i", 0.3464, 0.1264, 0.3351], ["H", "2i", 0.3572, 0.8137, 0.1244], ["H", "2i", 0.3652, 0.6595, 0.5046], ["H", "2i", 0.4591, 0.5214, 0.7814], ["H", "2i", 0.4808, 0.4377, 0.1096], ["H", "2i", 0.4809, 0.6805, 0.7606], ["O", "2i", 0.2508, 0.4128, 0.6729], ["O", "2i", 0.2604, 0.9181, 0.8933], ["S", "2i", 0.2306, 0.4629, 0.2957], ["S", "2i", 0.2465, 0.2535, 0.0274]]}}, "values": {"formation_energy_eV_per_atom": -0.128, "energy_above_hull_meV_per_atom": 165, "cohesive_energy_eV_per_atom": 4.84, "band_gap_eV": 3.42, "gap_is_direct": false, "least_direct_gap_eV": 3.46, "density_g_per_cm3": 1.47, "volume_Å3_per_atom": 9.46, "magnetic_order": "none", "covalent_groups_of_non_metals_per_formula_unit": {"C15H16O2S2": 1}, "dimensions_of_bonding": 0, "is_polar": false, "nearest_neighbours_Å": {"C–H": 1.08, "C–C": 1.36, "C–O": 1.36, "C–S": 1.75}, "neighbours": {"C1 and C15": "3 H at 1.09 Å and 1 S at 1.81 Å", "C2, C5 and C10": "3 H at 1.09 to 1.10 Å and 1 C at 1.47 to 1.50 Å", "C3 and C8": "2 C at 1.36 to 1.45 Å (106 to 107° apart) and 1 S at 1.75 Å", "C4, C9, C13 and C14": "2 C at 1.36 to 1.47 Å and 1 O at 1.36 to 1.37 Å", "C6 and C7": "3 C at 1.39 to 1.50 Å", "C11": "3 C (1 at 1.39, 1 at 1.40 and 1 at 1.44 Å)", "C12": "1 H at 1.08 Å and 2 C at 1.39 Å (C–C–C 119°)", "H1, H2, H3, H4, H5, H6, H7, H8, H9, H10, H11, H12, H13, H14, H15 and H16": "1 C at 1.08 to 1.10 Å", "O1 and O2": "2 C at 1.36 to 1.37 Å (107° apart)", "S1 and S2": "2 C at 1.75 to 1.81 Å (101° apart)"}, "lowest_mixture_of_other_formulas": [{"formula": "CH4", "space_group": "I-43m", "share_of_atoms": 0.429, "formation_energy_eV_per_atom": -0.258, "structure_is_from": "the Materials Project"}, {"formula": "C", "share_of_atoms": 0.343}, {"formula": "H2O", "space_group": "R-3", "share_of_atoms": 0.171, "formation_energy_eV_per_atom": -1.067, "structure_is_from": "the Materials Project"}, {"formula": "S", "share_of_atoms": 0.057}], "energy_above_that_mixture_meV_per_atom": 165}, "measured": ["Measured at 298 K: a = 7.751 Å, b = 9.889 Å, c = 10.647 Å, α = 72.28°, β = 71.44° and γ = 74.55° (Choi et al., Acta Crystallographica E, 2006; COD 2210076). The relaxed volume is 8.5% smaller. In the measured cell, the relaxed fractional coordinates put every atom but H within 0.16 Å of its measured place, and every H within 0.57 Å. A measured place of H is often rough, above all where it was found with X-rays, which hardly see H and put it too near the atom that it is bonded to."], "notes_on_the_results": {"notes": ["DFT reaches this structure both by itself and after a learned potential has taken the relaxation's first steps. No distortion of lower symmetry was looked for, except any that an order of spins or orbitals brings, so the crystal may be unstable against one.", "Its volume ends 9% smaller than in the measured structure from which it began. The calculation leaves out thermal and zero-point expansion.", "The strongest bonds, judged by their lengths, form separate C₁₅H₁₆O₂S₂ groups, and the shortest contact between those is H–H at 2.09 Å. Between atoms other than H it is C–O at 3.28 Å.", "No moments survive from a start with parallel spins.", "The band gap is indirect, from the zone-boundary point k = (0.5, 0.5, 0) to a point near k = (−0.16, 0.1, 0.01). The least direct gap lies at the zone-boundary point k = (0.5, 0.5, 0.5). Here k is in the reciprocal axes of the conventional cell."]}, "run_times": {"relaxation_and_ground_state": ["The learned potential PET-MAD, first guess at the structure, which DFT may not use (70 atoms): 65 s on 4 vCPUs (AMD EPYC).", "r²SCAN+rVV10 single point, 2 runs (70 atoms, 18 k-points, spin-polarised): 27 to 35 s each on 16 vCPUs (Intel Xeon).", "r²SCAN+rVV10 relaxation, 4 runs (70 atoms): from 12 s (18 k-points, 2 steps) to 65 s (18 k-points, 14 steps) on 16 vCPUs, summing to 2.1 min.", "r²SCAN+rVV10 single point with band energies, 3 runs (70 atoms, 18 k-points): from 15 s (bands at 30 k-points) to 41 s (bands at 61 k-points) on 16 vCPUs, summing to 76 s.", "Together these used 75 vCPU-minutes."]}}